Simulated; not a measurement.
{"formula": "Ni6CuSb", "space_group": "P-6m2", "property": "altermagnetism and spin splitting", "method": {"name": "r²SCAN", "program": "dft", "known_error": "Its classing of a given order agreed with a second analysis for all 137 antiferromagnets in our tests, so it is as sure as the calculated order and structure."}, "notes": ["The values leave out spin–orbit coupling."], "caution": "The crystal's structure or ground state is in some doubt; see the notes after the results.", "structure": {"cell": {"a": 5.125, "c": 4.107}, "sites": [["Ni", "3j", 0.5082, 0.4918, 0], ["Ni", "3k", 0.8332, 0.1668, 0.5], ["Cu", "1a", 0, 0, 0], ["Sb", "1d", "1/3", "2/3", 0.5]], "relaxed_in": "r²SCAN", "starting_structure": "a calculated one from the Alexandria database"}, "values": {"is_altermagnet": false, "largest_spin_moment_within_a_sphere_μB": 0.44}, "ground_state": {"method": "r²SCAN", "program": "dft", "energy_above_hull_meV_per_atom": 64, "magnetic_order": "antiferromagnetic", "kind_of_order_is_decided_in_this_method": false}, "notes_on_the_results": {"notes": ["In the calculated order, spins are parallel out to 2.51 Å, and opposed in 1/3 of the Ni2–Ni2 pairs at 2.56 Å and in 2/3 of the Ni1–Ni1 pairs at 2.69 Å. An element's sites are numbered as they come in the structure. The real crystal's pattern can be another.", "It isn't an altermagnet, since a translation takes one spin's atoms to the other's, which makes the two spins' bands the same at every k-point. None of the orders that were searched is one.", "The remaining notes are on the crystal's structure and ground state.", "The magnetic order is undecided, since the lowest states are too close to rank with confidence. DFT often gives a metal weak moments that the real one lacks, so this one's may not be real.", "In its magnetic order, a distortion strains the crystal by up to 0.3% and shifts atoms by up to 0.01 Å, which is averaged out in the structure that is given."]}}